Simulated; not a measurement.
{"formula": "CuFeO2", "space_group": "R-3m", "property": "the optical frequencies, with the atoms that move in each", "method": {"name": "lattice dynamics at Γ, starting from the crystal as relaxed in r²SCAN+U (U = 2.5 eV on Fe)", "program": "our DFT code", "run_in": "r²SCAN+U", "as_run": ["Our DFT code calculated the vibrations at Γ from displacements in r²SCAN+U, for the relaxed crystal, in its magnetic order and averaged over that order's domains."], "in_general": "The harmonic frequencies at the zone centre of the primitive cell are calculated in the ground state's own method and magnetic order, for a metal or an insulator. They leave out the longitudinal shift, anharmonicity and the rest of the zone, so they can't show that a crystal is stable. Against 15 or more crystals' measurements, r²SCAN's and HSE06's highest frequency was typically 2 or 3% off, more if soft. Our DFT code gives the force constants, or VASP the forces on displaced atoms, from which our own scripts take them. The scripts impose the crystal's symmetry and the acoustic sum rule, and find the modes."}, "values": {"lowest_optical_vibration_at_Γ_in_cm⁻¹": 131, "highest_vibration_at_Γ_without_the_longitudinal_shift_in_cm⁻¹": 687}, "structure": {"cell": {"a": 3.039, "c": 17.134}, "sites": [["Cu", "3a", 0, 0, 0], ["Fe", "3b", 0, 0, 0.5], ["O", "6c", 0, 0, 0.1066]], "relaxed_in": "r²SCAN+U (U = 2.5 eV on Fe)", "starting_structure": "a measured one from the Crystallography Open Database"}, "notes_on_the_results": {"notes": ["Our DFT code calculated the vibrations at Γ from displacements in r²SCAN+U, for the relaxed crystal, in its magnetic order and averaged over that order's domains.", "Optical vibrations at Γ in cm⁻¹, each with the element that has the largest share of its kinetic energy: 131 (×2, 56% Cu), 335 (59% Fe), 346 (×2, 73% O), 353 (×2, 100% O), 624 (77% O), 687 (100% O). In a polar crystal these are the transverse frequencies.", "Each element's frequency in cm⁻¹, if one of its atoms moved in every primitive cell, all in step, with the other atoms held, as a root mean square over sites and directions: Cu 218, Fe 226 and O 447. That leaves out the forces between an atom and its own copies, the nearest 3.0 Å away, so an atom that moved alone could be far faster. The root mean square of all the frequencies at Γ, with the three acoustic ones as zero, is 353 cm⁻¹."]}, "run_times": {"this_calculation": ["Our DFT code, r²SCAN+U finite-difference Γ-point phonons with their ground state (16 atoms, 120 k-points, spin-polarised): 16 min on 16 vCPUs (AMD EPYC)."]}}